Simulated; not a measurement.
{"formula": "Hf2RhIrAs2", "space_group": "Pm", "property": "band gap", "method": {"name": "HSE06, without phonons or spin–orbit coupling, but for the values that name the coupling", "program": "dft", "known_error": "In our tests on 13 compounds of Ru, Rh or Os without moments, to which it gave under 2.3 eV, HSE06's gap was always wider than the measured one, by 0.35 eV on average."}, "notes": ["The change that spin–orbit coupling makes to the gap is from HSE06 made self-consistent with it.", "The remaining notes are on the crystal's structure and ground state.", "The ground state's band edges weren't searched for again with spin–orbit coupling, so its gap with that may be too wide. The ground state's two gaps alone don't show whether spin–orbit coupling has inverted the bands."], "values": {"band_gap_eV": 0.56, "gap_type": "direct", "valence_top_at": "Γ", "conduction_bottom_at": "Γ", "least_direct_gap_eV": 0.56, "band_gap_with_spin_orbit_eV": 0.48, "least_direct_gap_with_spin_orbit_eV": 0.48}, "structure": {"cell": {"a": 7.436, "b": 4.293, "c": 14.236, "beta": 100.03}, "sites": [["Hf", "1a", 0, 0, 0], ["Hf", "1a", 0.2478, 0, 0.7499], ["Hf", "1a", 0.4981, 0, 0.5008], ["Hf", "1a", 0.7495, 0, 0.2484], ["Hf", "1b", 0.0023, 0.5, 0.5011], ["Hf", "1b", 0.2491, 0.5, 0.2484], ["Hf", "1b", 0.5, 0.5, 0.0011], ["Hf", "1b", 0.7522, 0.5, 0.7512], ["Rh", "1a", 0.1869, 0, 0.5631], ["Rh", "1a", 0.6876, 0, 0.0611], ["Rh", "1a", 0.9374, 0, 0.8135], ["Rh", "1b", 0.1862, 0.5, 0.0614], ["Ir", "1a", 0.4377, 0, 0.3128], ["Ir", "1b", 0.438, 0.5, 0.8132], ["Ir", "1b", 0.6882, 0.5, 0.5628], ["Ir", "1b", 0.9372, 0.5, 0.3131], ["As", "1a", 0.125, 0, 0.3754], ["As", "1a", 0.3744, 0, 0.124], ["As", "1a", 0.6254, 0, 0.8753], ["As", "1a", 0.8756, 0, 0.6258], ["As", "1b", 0.1244, 0.5, 0.8752], ["As", "1b", 0.3746, 0.5, 0.6255], ["As", "1b", 0.6249, 0.5, 0.3752], ["As", "1b", 0.8745, 0.5, 0.1241]], "relaxed_in": "r²SCAN", "starting_structure": "a calculated one from the Open Quantum Materials Database"}, "ground_state": {"method": "r²SCAN", "program": "dft", "energy_above_hull_meV_per_atom": 0, "band_gap_eV": 0.24, "band_gap_with_spin_orbit_eV": 0.16, "magnetic_order": "none"}, "run_times": {"this_property": ["HSE06 single point with band energies, 4 runs (24 atoms): from 1.9 min to 2.7 min (both of those: 30 k-points, bands at 5 k-points) on 32 vCPUs (Intel Xeon), summing to 9.1 min.", "HSE06 single point with band energies, 2 runs (24 atoms, 8 k-points): 37 s (bands at 5 k-points) and 95 s (bands at 3 k-points) on 16 vCPUs.", "HSE06+SOC single point (24 atoms, 30 k-points): 19 min on 32 vCPUs (Intel Xeon).", "HSE06+SOC single point with band energies (24 atoms, 30 k-points, bands at 5 k-points): 25 min on 32 vCPUs (Intel Xeon).", "Together these used 29 vCPU-hours."]}}